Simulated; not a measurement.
{"material": "A free film of anatase (I4₁/amd) TiO2 with (110) faces, 8 layers of cations thick, at its crystal's own lattice, bare", "series": ["A free film of anatase (I4₁/amd) TiO2 with (110) faces, at its crystal's own lattice, bare. What changes is the thickness."], "method": "Plane-wave PAW DFT in VASP 6.6.1, with static nuclei and a 600 eV cutoff, on a neutral periodic film of Ti8O16 with 14 Å of vacuum and a dipole correction. It was cut from the crystal's r²SCAN+rVV10 structure (indexed on a cell of 3.775, 3.775 and 9.530 Å at 90.0°, 90.0° and 90.0°), with a face of 5.338 × 5.462 Å at 60.7°. Energies are on a 3×3 k-mesh. Levels are on a 2×2 one with Γ, which can miss a band's edge, and so are HSE06's energies, as differences from r²SCAN+rVV10's. One-shot HSE06 is HSE06's energy and levels on r²SCAN+rVV10's orbitals, without self-consistency. There is no vibrational energy, substrate or electrode. The learned potential PET-MAD, with an electrostatic term of ours, relaxed 173 arrangements of a face on 1 cut between the layers of cations, with the inside held, and then 18 whole films. With its steps, r²SCAN+rVV10 relaxed 2 structures, and this is the lowest that keeps the phase. The others ended +0.00 eV from it. No larger cell was searched, and no other phase unless the film fell into it. Every atom was free, with no symmetry. The other functionals' values are single points on that structure and on its crystal's. By our own marks, a film keeps its phase if at most a twentieth of its middle layers' bonds break, as few are new, and as vectors they lie within 0.35 Å of the crystal's on average. A bond that moves by over 1.2 Å counts as broken.", "known_errors": ["r²SCAN+rVV10's bare surface energies, as means over Wulff shapes, against 17 measured on oxides, nearly all by calorimetry on powders: 28% off on average (our mark is 25%), and 7 are too large in size; the changes between them are 79% off (mark 50%), and 37 of 49 go the right way. This missed our marks. The measurements disagree too: monoclinic ZrO2 has 3.45 J/m² by its heat of solution (Radha et al., 2009), and 1.93 by that of adsorbing water (Drazin and Castro, 2015).", "r²SCAN+rVV10's shifts of the outer atoms, against 18 from diffraction on TiO2, Al2O3, MgO and ZnO: 64% off on average (our mark is 40%), and 12 are too large in size; 16 of 18 have the right sign. This missed our marks.", "The crystals' ionisation energies in HSE06, one-shot or self-consistent, against 9 from photoemission on oxides and GaN: 7% off on average (our mark is 10%), and 3 are too large in size; the changes between them are 71% off (mark 50%), and 24 of 27 go the right way. This missed our marks.", "A search with twice the effort, from another seed, found a lower form, by over 0.02 J/m², in 0 of 40 bare films that keep their phase. The largest gain was 0.00 J/m², or 0% of their mean surface energy.", "The records give the forms so found, but a film with no such start may have missed as much.", "In PBEsol, Quantum ESPRESSO's energies for each area differ from VASP's by 1.1% on average, in 82 of our bare films.", "On average over the 83 of our bare TiO2 films that had both, one-shot HSE06 differs from self-consistent HSE06 by 1.2% in the energy for each area, -0.04 eV (-0.4%) in the ionisation energy and +0.40 eV (+10.1%) in the gap.", "All these functionals put the anatase, brookite and α-PbO₂-type crystals under rutile, but calorimetry has the first two 27 and 7 meV per cation over it (Ranade et al., 2002), so comparisons of TiO2's phases are biased against rutile."], "thickness_at_the_crystal's_density_nm": 1.07, "r²SCAN+rVV10_phase": "Of the 36 bonds that its middle has as cut, it has broken 0, and it has made 0 new. As vectors they lie 0.21 Å from the crystal's. The coordination there is 5.8. So it keeps its phase.", "energies": {"about": "The film's energy over that of its crystal, for the area of its two faces, so it's their mean.", "surface_energy_J_per_m2": {"r²SCAN+rVV10": 1.498, "r²SCAN": 1.309, "PBEsol": 1.176, "LDA": 1.407, "one-shot HSE06": 1.196, "HSE06": 1.208, "spread_as_percent_of_the_main_value": 21}, "the_compound's_usual_phase": "rutile (P4₂/mnm)", "the_film's_energy_over_that_phase's_crystal_meV_per_cation": {"r²SCAN+rVV10": 590.3, "r²SCAN": 476.9, "PBEsol": 403.3, "LDA": 522.5, "one-shot HSE06": 384.0, "HSE06": 387.6}, "its_own_crystal's_part_of_that_meV_per_cation": {"r²SCAN+rVV10": -4.3, "r²SCAN": -42.5, "PBEsol": -63.4, "LDA": -35.8, "one-shot HSE06": -90.5, "HSE06": -91.7}}, "r²SCAN+rVV10_stress": {"about": "The film's stress beyond its crystal's, as the mean of its two faces. It's positive where a face would shrink, and x is along the cell's first axis.", "surface_stress_N_per_m": {"xx": -1.45, "yy": 0.76, "xy": -0.89}}, "levels_eV": {"the_top's_vacuum_over_the_bottom's": {"r²SCAN+rVV10": 0.0, "r²SCAN": 0.0, "PBEsol": 0.0, "LDA": 0.0, "HSE06": 0.01}, "about_the_edges": "Against the vacuum beside each face. The film's own edges are its last filled and first empty levels, wherever in the film they lie. The crystal's edges are those of the bulk, placed by the mean potential at the middle layers' cations, so they leave out surface states and confinement.", "the_film's_own_edges": {"r²SCAN+rVV10": {"top": {"ionisation_energy": 7.31, "electron_affinity": 4.38}, "bottom": {"ionisation_energy": 7.3, "electron_affinity": 4.38}, "gap": 2.92}, "one-shot HSE06": {"top": {"ionisation_energy": 8.0, "electron_affinity": 3.53}, "bottom": {"ionisation_energy": 8.0, "electron_affinity": 3.52}, "gap": 4.48}, "HSE06": {"top": {"ionisation_energy": 8.02, "electron_affinity": 3.93}, "bottom": {"ionisation_energy": 8.01, "electron_affinity": 3.93}, "gap": 4.09}}, "the_crystal's_edges": {"r²SCAN+rVV10": {"top": {"ionisation_energy": 7.2, "electron_affinity": 4.66}, "bottom": {"ionisation_energy": 7.19, "electron_affinity": 4.66}, "gap": 2.53}, "one-shot HSE06": {"top": {"ionisation_energy": 7.9, "electron_affinity": 3.84}, "bottom": {"ionisation_energy": 7.89, "electron_affinity": 3.83}, "gap": 4.06}, "HSE06": {"top": {"ionisation_energy": 7.92, "electron_affinity": 4.24}, "bottom": {"ionisation_energy": 7.91, "electron_affinity": 4.23}, "gap": 3.68}}}, "r²SCAN+rVV10_structure": {"about": "Coordinations are Hoppe's effective ones, with their weighted bond lengths. An anion's charge is Bader's, with its hydrogens'. A face's anions are those down to 1.2 Å under its outer layer of cations.", "space_group_within_0.05_A": "Pc", "its_cut_leaves_two_like_faces": true, "the_crystal": {"coordination": 6.0, "bond_A": 1.945, "bader_charge_e": 2.36, "anions": ["4 O on 3 cations at 1.95 Å, -1.18 e"]}, "layers_of_cations_from_the_top": {"coordination": [4.0, 5.4, 5.8, 5.8, 5.8, 5.8, 5.4, 4.0], "bond_A": [1.811, 1.956, 1.929, 1.945, 1.945, 1.929, 1.956, 1.811], "bader_charge_e": [2.21, 2.28, 2.35, 2.34, 2.34, 2.35, 2.28, 2.21]}, "spacings_between_them_A": [0.765, 1.707, 1.074, 1.582, 1.074, 1.707, 0.765], "their_changes_from_the_crystal's_percent": [-42.7, 27.9, -19.5, 18.5, -19.5, 27.9, -42.7], "each_face's_anions_and_any_foreign_ones_inside": {"top": ["2 O on 2 cations at 1.84 Å, -1.08 e", "1 O on 3 cations at 1.95 Å, -1.17 e"], "bottom": ["2 O on 2 cations at 1.85 Å, -1.08 e", "1 O on 3 cations at 1.95 Å, -1.17 e"]}, "cell_A": [[5.338, 0.0, 0.0], [2.669, 4.765, 0.0], [0.0, 0.0, 23.8]], "fractional_positions": {"O": "0.8633 0.8693 0.7066; 0.1939 0.1274 0.6961; 0.7358 0.4340 0.6468; 0.1755 0.5851 0.6295; 0.7041 0.0884 0.5879; 0.2962 0.9159 0.5855; 0.7244 0.5753 0.5295; 0.3129 0.4052 0.5236; 0.8129 0.9053 0.4764; 0.2243 0.0754 0.4705; 0.7961 0.4161 0.4145; 0.2039 0.5887 0.4121; 0.6751 0.0853 0.3705; 0.2353 0.9343 0.3531; 0.6939 0.6276 0.3040; 0.3633 0.3695 0.2934", "Ti": "0.9919 0.5033 0.6822; 0.9961 0.0019 0.6501; 0.4986 0.5015 0.5784; 0.5085 0.9955 0.5332; 0.0085 0.4955 0.4668; 0.9985 0.0016 0.4216; 0.4959 0.5021 0.3499; 0.4915 0.0035 0.3178"}}, "run_times": ["a crystal's r²SCAN+rVV10 relaxation in VASP, with steps from PET-MAD, 2 runs (6 atoms): 218 to 370 s each on 8 vCPUs (AMD EPYC, Intel Xeon).", "a search of the faces with the learned potential PET-MAD, 2 runs (24 atoms): 90 to 140 s each on 16 vCPUs (Intel Xeon).", "a film's r²SCAN+rVV10 relaxation in VASP, with steps from PET-MAD, 2 runs (24 atoms): 460 to 470 s each on 16 vCPUs (Intel Xeon).", "a film's single points in VASP, in r²SCAN+rVV10, r²SCAN, PBEsol and the LDA, with Bader's charges by critic2 (24 atoms): 511 s on 16 vCPUs (AMD EPYC).", "a film's one-shot HSE06 single point in VASP, after one in r²SCAN+rVV10 (24 atoms): 241 s on 16 vCPUs (AMD EPYC).", "a film's HSE06 single point in VASP, after one in r²SCAN+rVV10 (24 atoms): 2,336 s on 16 vCPUs (AMD EPYC).", "a crystal's single points in VASP, in r²SCAN+rVV10, r²SCAN, PBEsol and the LDA, with Bader's charges by critic2, 3 runs (6 atoms): 147 to 302 s each on 8 vCPUs (AMD EPYC).", "a crystal's one-shot HSE06 single point in VASP, after one in r²SCAN+rVV10, 3 runs (6 atoms): 56 to 351 s each on 8 vCPUs (AMD EPYC).", "a crystal's HSE06 single point in VASP, after one in r²SCAN+rVV10 (6 atoms): 639 s on 8 vCPUs (AMD EPYC).", "a crystal's HSE06 single point in VASP, after one in r²SCAN+rVV10 (6 atoms): 1,172 s on 16 vCPUs (AMD EPYC).", "a crystal's HSE06 single point in VASP, after one in r²SCAN+rVV10 (6 atoms): 2,179 s on 32 vCPUs (AMD EPYC).", "a crystal's r²SCAN+rVV10 relaxation in VASP, with steps from PET-MAD, 2 runs (12 to 24 atoms): 394 to 976 s each on 16 vCPUs (AMD EPYC, Intel Xeon)."]}